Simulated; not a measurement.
{"material": "amorphous As₃₁Ge₁₂Sb₉Se₄₈", "family": "infrared chalcogenide glasses", "design": {"base": "Se", "second": "As", "second_percent": 31, "third": "Sb", "third_percent": 9, "fourth": "Ge", "fourth_percent": 12}, "nominal_atomic_percent": {"As": 31.0, "Ge": 12.0, "Sb": 9.0, "Se": 48.0}, "method": "One cell of this glass, which learned potentials quenched from the melt and DFT then relaxed. One cell's values scatter about the glass's. The melts were cooled under a load, which was chosen to bring six trial glasses near their measured densities. So fast a quench leaves more disorder than a real glass has, and the composition may really crystallise or unmix. VASP then calculated the cells in r²SCAN+rVV10 at one k-point, without spin. A cell counts as relaxed if no force is over 0.15 eV/Å. A learned potential proposes how the ions follow a strain or a field, and directions in which it slides are pinned. That can leave one cell's modulus a fifth too high. The moduli are Voigt's averages, an upper bound. Neighbours are counted within 0.4 Å of the sum of their covalent radii but not across four-membered rings, and their means are over the atoms. The mean bond length averages each kind of bond's median. The formation energy is from the elements' crystals and molecules, whose runs had their own cutoff and k-meshes, with no correction. The electrons' responses are plain r²SCAN's. The spectrum is of independent electrons on a finer mesh, with the empty bands raised by HSE06's shift. Tauc's line is fitted where α is 100,000 to 400,000 per cm. The index is at 1550 nm, from that spectrum alone. The index leaves out the defects' absorption, below the Tauc gap or under 0.25 eV in r²SCAN. A nearly gapless cell's index can be a fifth from the others'.", "check_against_measurements": {"summary": "Against measurements on chalcogenide films and glasses, this method's mean error, and its root-mean-square error in a change, were: density 3% low and 4% (32 cases, and 1 with no value); Young's modulus 14% low and 20% (32 cases); index 7% high and 11% (18 cases); dielectric constant κ 4% high and 24% (8 cases, and 2 with no value); Tauc gap 22% low and 29% (27 cases). Over amorphous materials of all sorts, they were 1% high and 2% for 50 bond lengths, and 1% high and 13% for 53 coordination numbers. Between like materials the Tauc gap did no better than predicting no change. There were too few cases to judge dielectric constant κ. No formation energy or thermal conductivity was compared.", "properties": {"density": {"bar": "met", "least_change_taken_as_resolved": "10%"}, "Young's modulus": {"bar": "missed, with an error in a change of 20%, against a bar of 13% and 44% for predicting no change", "least_change_taken_as_resolved": "22%"}, "refractive index": {"bar": "missed, with an error in a change of 11%, against a bar of 3.5% and 22% for predicting no change", "least_change_taken_as_resolved": "13%"}, "mean bond length": {"bar": "missed, with an error in a change of 2.7% among films, against a bar of 2% and 22% for predicting no change", "least_change_taken_as_resolved": "4%"}, "mean coordination number": {"bar": "missed, with an error in a change of 13% (15% among films), against a bar of 10% and 69% for predicting no change", "least_change_taken_as_resolved": "17%"}}, "failed": {"Tauc gap, between like materials": "an error in a change of 29%, against a bar of 9% and 24% for predicting no change"}}, "atoms_in_the_cell": {"As": 31, "Ge": 12, "Sb": 9, "Se": 48}, "density_g_per_cm3": 4.548, "youngs_modulus_gpa": 16.372, "mean_coordination": 2.64, "mean_bond_length_angstrom": 2.469, "formation_energy_ev_per_atom": -0.077, "bulk_modulus_gpa": 13.553, "shear_modulus_gpa": 6.303, "failures": [], "structure_from_the_learned_potential": {"cubic_cell_side_angstrom": 14.36, "positions_angstrom": {"As": [[1.13, 14.291, 10.328], [12.447, 8.547, 14.031], [0.356, 0.735, 12.569], [12.56, 11.99, 12.62], [11.734, 10.813, 0.322], [13.804, 3.233, 6.277], [5.421, 3.813, 1.873], [14.079, 1.173, 4.103], [10.397, 12.629, 7.575], [11.846, 0.046, 4.235], [1.316, 3.688, 10.892], [5.15, 8.447, 12.656], [1.252, 5.519, 9.211], [8.456, 11.137, 8.011], [0.175, 2.061, 9.467], [0.144, 12.993, 13.825], [13.967, 9.482, 12.347], [13.357, 11.965, 3.317], [5.086, 9.509, 7.052], [3.255, 6.856, 9.931], [0.775, 13.597, 2.938], [1.334, 7.754, 12.23], [14.052, 6.422, 10.904], [7.951, 2.401, 7.898], [8.959, 13.427, 12.454], [2.225, 7.236, 4.724], [12.134, 1.619, 7.224], [12.635, 8.459, 10.506], [1.911, 11.779, 12.612], [5.194, 6.538, 14.274], [10.482, 1.844, 5.411]], "Ge": [[9.927, 8.403, 4.131], [3.644, 13.528, 13.007], [8.738, 3.492, 0.561], [11.336, 3.549, 8.535], [4.401, 10.891, 1.062], [12.058, 0.445, 10.339], [4.305, 7.261, 7.744], [13.534, 8.942, 5.083], [11.686, 2.69, 2.207], [13.354, 4.219, 12.109], [7.131, 8.298, 9.505], [5.188, 1.548, 5.92]], "Sb": [[4.377, 1.46, 2.702], [2.522, 4.951, 1.21], [9.331, 10.199, 13.781], [7.421, 6.867, 2.569], [4.703, 1.39, 9.882], [13.447, 6.184, 2.58], [5.862, 2.784, 13.731], [7.852, 11.256, 5.402], [2.444, 10.779, 4.512]], "Se": [[0.244, 5.857, 0.275], [3.741, 4.98, 13.121], [11.348, 14.136, 12.838], [2.329, 10.215, 0.074], [14.107, 8.723, 2.775], [8.55, 12.541, 0.289], [7.666, 4.614, 13.171], [5.01, 14.336, 7.688], [1.362, 2.303, 7.409], [9.951, 10.732, 3.908], [10.998, 7.813, 12.174], [12.943, 5.076, 7.74], [2.045, 8.897, 10.222], [9.897, 7.349, 1.966], [7.003, 2.561, 10.15], [7.914, 7.496, 5.047], [2.593, 1.3, 13.306], [3.261, 2.45, 4.838], [6.45, 6.379, 8.297], [14.041, 2.519, 2.105], [5.343, 13.647, 11.322], [1.123, 5.224, 3.947], [0.757, 7.889, 6.527], [11.036, 3.939, 0.309], [9.865, 14.134, 9.373], [7.912, 1.322, 0.414], [2.44, 13.339, 4.638], [13.674, 12.896, 9.725], [10.868, 0.473, 2.118], [11.297, 3.477, 10.881], [4.793, 13.185, 0.712], [7.689, 4.135, 2.751], [6.266, 3.529, 6.576], [3.242, 10.997, 6.981], [8.783, 13.598, 6.035], [4.8, 10.399, 3.341], [9.229, 8.911, 8.558], [6.3, 0.46, 4.119], [9.386, 11.303, 11.439], [11.623, 7.609, 5.586], [7.327, 7.801, 11.824], [3.562, 7.276, 1.582], [5.502, 10.015, 9.36], [6.209, 9.652, 0.113], [13.636, 11.277, 5.594], [3.76, 5.824, 5.92], [9.241, 4.428, 7.833], [11.065, 3.868, 4.178]]}}, "structure_relaxed_by_dft": {"cubic_cell_side_angstrom": 14.342, "positions_angstrom": {"As": [[1.061, 14.334, 10.348], [12.461, 8.475, 14.151], [0.229, 0.784, 12.583], [12.486, 11.917, 12.631], [11.738, 10.776, 0.412], [13.741, 3.275, 6.241], [5.399, 3.691, 1.764], [14.018, 1.21, 4.192], [10.379, 12.594, 7.49], [11.795, 0.019, 4.253], [1.385, 3.684, 10.881], [5.162, 8.489, 12.664], [1.299, 5.553, 9.218], [8.518, 11.005, 7.882], [0.137, 2.134, 9.439], [0.069, 12.991, 13.822], [13.94, 9.412, 12.416], [13.501, 11.975, 3.161], [5.114, 9.567, 7.062], [3.32, 6.9, 9.956], [0.874, 13.712, 2.976], [1.411, 7.748, 12.326], [14.14, 6.406, 10.974], [7.941, 2.448, 7.885], [8.897, 13.26, 12.502], [2.243, 7.245, 4.738], [12.125, 1.679, 7.258], [12.583, 8.369, 10.601], [1.867, 11.793, 12.609], [5.183, 6.538, 14.236], [10.454, 1.832, 5.445]], "Ge": [[9.974, 8.329, 3.98], [3.536, 13.605, 12.98], [8.784, 3.425, 0.476], [11.369, 3.619, 8.589], [4.385, 10.958, 1.1], [11.959, 0.393, 10.274], [4.325, 7.315, 7.741], [13.594, 8.98, 5.002], [11.627, 2.706, 2.223], [13.45, 4.183, 12.153], [7.174, 8.287, 9.517], [5.179, 1.63, 5.819]], "Sb": [[4.252, 1.341, 2.614], [2.508, 4.917, 1.242], [9.3, 10.085, 13.89], [7.384, 6.69, 2.59], [4.536, 1.486, 9.764], [13.443, 6.234, 2.617], [5.891, 2.747, 13.608], [7.906, 11.071, 5.261], [2.364, 10.871, 4.586]], "Se": [[0.255, 5.832, 0.292], [3.714, 4.967, 13.109], [11.267, 14.06, 12.81], [2.271, 10.356, 0.187], [14.257, 8.74, 2.722], [8.567, 12.447, 0.401], [7.673, 4.583, 13.113], [4.944, 0.082, 7.592], [1.355, 2.356, 7.387], [9.994, 10.647, 3.665], [11.026, 7.638, 12.308], [12.916, 5.18, 7.764], [2.079, 8.924, 10.303], [9.848, 7.161, 1.878], [6.826, 2.675, 10.056], [7.989, 7.481, 5.011], [2.432, 1.354, 13.403], [3.271, 2.541, 4.723], [6.46, 6.382, 8.299], [13.983, 2.542, 2.18], [5.144, 13.727, 11.213], [1.127, 5.218, 3.964], [0.754, 7.872, 6.531], [11.071, 3.903, 0.247], [9.744, 13.959, 9.349], [7.945, 1.259, 0.257], [2.363, 13.408, 4.837], [13.626, 12.887, 9.71], [10.843, 0.481, 2.132], [11.35, 3.54, 10.934], [4.965, 13.192, 0.5], [7.657, 3.929, 2.696], [6.378, 3.567, 6.399], [3.234, 10.997, 7.07], [8.691, 13.46, 5.934], [4.779, 10.579, 3.385], [9.302, 8.816, 8.544], [6.21, 0.425, 4.035], [9.324, 11.122, 11.501], [11.713, 7.545, 5.401], [7.326, 7.771, 11.845], [3.615, 7.238, 1.627], [5.595, 10.047, 9.381], [6.181, 9.613, 0.225], [13.568, 11.311, 5.484], [3.787, 5.832, 5.951], [9.245, 4.471, 7.899], [10.919, 3.873, 4.173]]}}, "run_times": ["melt and quench on a learned NEP in LAMMPS, and an anneal on PET-MAD-S 1.6, 6 runs (100 atoms): 1,123 to 1,173 s each on 4 vCPUs (AMD EPYC).", "r²SCAN+rVV10 relaxation in VASP, 6 runs (100 atoms): 500 to 1,314 s each on 16 vCPUs (AMD EPYC, Intel Xeon).", "r²SCAN response to a field in VASP, 4 runs (100 atoms): 933 to 2,833 s each on 16 vCPUs (AMD EPYC, Intel Xeon).", "r²SCAN+rVV10 force constants in VASP, 4 runs (100 atoms): 426 to 806 s each on 16 vCPUs (AMD EPYC).", "r²SCAN+rVV10 elastic constants in VASP, 6 runs (100 atoms): 738 to 1,277 s each on 16 vCPUs (AMD EPYC, Intel Xeon).", "HSE06 levels in VASP, 4 runs (100 atoms): 172 to 242 s each on 16 vCPUs (AMD EPYC, Intel Xeon).", "r²SCAN optical spectrum in VASP, 4 runs (100 atoms): 324 to 940 s each on 16 vCPUs (AMD EPYC, Intel Xeon)."]}